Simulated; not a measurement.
{"formula": "NaZr2TiF11", "space_group": "C2/m", "property": "a calculation that gave no result", "of": {"calculation": "magnetocrystalline anisotropy", "settings": {"functional": "r2SCAN", "self-consistent": false}}, "method": {"name": "magnetocrystalline anisotropy, for the crystal as relaxed in r²SCAN+U (U = 1.4 eV on Ti)", "program": "dft"}, "notes": ["The remaining notes are on the crystal's structure and ground state.", "In our tests on five chlorides and bromides, the gap in r²SCAN with a U was up to 1.5 eV too narrow. We have tested no fluoride, whose gap may be several eV too narrow.", "r²SCAN+U can choose the wrong magnetic order, or give one to a crystal that really has none."], "caution": "The crystal's structure or ground state is in some doubt; see the notes after the results.", "structure": {"cell": {"a": 9.239, "b": 6.81, "c": 7.855, "beta": 116.3}, "sites": [["Na", "2a", 0, 0, 0], ["Zr", "4i", 0.4984, 0, 0.7679], ["Ti", "2c", 0, 0, 0.5], ["F", "2d", 0, 0.5, 0.5], ["F", "4g", 0, 0.3304, 0], ["F", "4i", 0.2531, 0, 0.6478], ["F", "4i", 0.2652, 0, 0.1075], ["F", "8j", 0.0122, 0.2087, 0.3037]], "relaxed_in": "r²SCAN+U (U = 1.4 eV on Ti)", "starting_structure": "a calculated one from the Materials Project"}, "ground_state": {"method": "r²SCAN+U", "program": "dft", "energy_above_hull_meV_per_atom": 12, "magnetic_order": "ferromagnetic", "kind_of_order_is_decided_in_this_method": false}, "notes_on_the_results": {"notes": ["The anisotropy is not settled, since second variation couldn't be solved, and self-consistent runs alone aren't made for an order of so low a symmetry. The finest k-mesh has 75 points, with a smearing of 0.05 eV.", "The remaining notes are on the crystal's structure and ground state.", "The magnetic order is undecided, since the lowest states are too close to rank with confidence.", "The gap depends on the order: in r²SCAN+U and on the same k-points, another state, with opposed spins and no net moment, has a gap that is 0.08 eV wider."]}, "run_times": {"this_calculation": ["r²SCAN single point with force-theorem magnetic anisotropy, stopped by an error (15 atoms, 48 k-points, spin-polarised): 26 s on 16 vCPUs (AMD EPYC).", "r²SCAN single point, 2 runs (15 atoms, spin-polarised): 34 s (48 k-points) and 39 s (75 k-points) on 4 vCPUs (AMD EPYC).", "pymatgen, Ewald sums of magnetic dipoles: 1 s on 4 vCPUs (AMD EPYC).", "Together these used 12 vCPU-minutes."]}}